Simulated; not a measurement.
{"formula": "YNiGe2", "space_group": "Cmcm", "property": "electric field gradients and quadrupole couplings", "method": {"name": "r²SCAN", "program": "our DFT code", "known_error": "In our tests on 74 crystals, 83 quadrupole couplings of various elements lay typically 10% from the measured ones, and within 25% four times in five, though small ones can be far off."}, "notes": ["The gradients are for atoms at rest. Vzz is the tensor's principal value of largest size. A coupling is the size of eQVzz/h, for the isotope's tabulated quadrupole moment Q (Stone, IAEA, INDC(NDS)-0833, 2021). A site's number counts its element's sites in the structure's order.", "The gradient at Ni is less sure than the known error says. In our repeats of gradients over 0.3 × 10²¹ V/m² that passed our other checks, our DFT code's and VASP's sizes differed by over a quarter at 17 of 48 sites of Ni and 12 of 44 of Ir, against 4% of all others."], "caution": "Some of these results are doubtful; see the notes after them.", "values": {"sites": {"Y": {"Vzz_1e21_V_per_m2": 2.77, "asymmetry": 0.3}, "Ni": {"Vzz_1e21_V_per_m2": -1.11, "asymmetry": 0.3, "isotope": "61Ni", "quadrupole_coupling_size_MHz": 4.34, "highest_NQR_line_MHz": 2.2}, "Ge1": {"Vzz_1e21_V_per_m2": 7.98, "asymmetry": 0.27, "Vzz_axis": "along c", "isotope": "73Ge", "quadrupole_coupling_size_MHz": 37.8, "highest_NQR_line_MHz": 6.26}, "Ge2": {"Vzz_1e21_V_per_m2": -9.43, "asymmetry": 0.05, "Vzz_axis": "along b", "isotope": "73Ge", "quadrupole_coupling_size_MHz": 44.7, "highest_NQR_line_MHz": 7.45}}}, "structure": {"cell": {"a": 4.099, "b": 16.641, "c": 4.125}, "sites": [["Y", "4c", 0, 0.1078, 0.25], ["Ni", "4c", 0, 0.3208, 0.25], ["Ge", "4c", 0, 0.458, 0.25], ["Ge", "4c", 0, 0.7493, 0.25]], "relaxed_in": "r²SCAN", "starting_structure": "a calculated one from the Materials Project"}, "ground_state": {"method": "r²SCAN", "program": "our DFT code", "energy_above_hull_meV_per_atom": 0, "magnetic_order": "none"}, "notes_on_the_results": {"notes": ["By Löwdin's projections, Ge1's p orbital along the axis of Vzz holds 0.89 electrons, and the two across it 1.08 each on average; Ge2's p orbital along the axis of Vzz holds 1.17 electrons, and the two across it 0.93 each on average. These counts move charge from anions to cations, so they compare only between sites with like neighbours, and to about 0.03 electron. They can explain a change of tens of percent in a gradient, but no smaller one.", "At Y and Ni, a coarser mesh of k-points may change the gradient by up to a quarter, or by 0.04 × 10²¹ V/m² where it is small."]}, "run_times": {"this_property": ["Our DFT code, r²SCAN single point with electric field gradients, 2 runs (8 atoms): 6 s (1,404 k-points) and 27 s (2,750 k-points) on 16 vCPUs.", "Our DFT code, r²SCAN single point (8 atoms, 576 k-points): 40 s on 4 vCPUs (AMD EPYC).", "Together these used 11 vCPU-minutes."]}}